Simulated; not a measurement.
{"formula": "LiSr2InGe2", "space_group": "Pnma", "property": "relaxed structure and formation energy", "method": {"name": "r²SCAN", "program": "dft", "known_error": "On alloys and other crystals with few anions or none in our tests, it missed measured formation enthalpies by 0.05 eV per atom and volumes by 1.5% on average. Its competing phases and elements may have used any of our builds. Put on one zero, their energies agreed within 0.13 meV per atom in nine of ten, but about one magnetic run in fifty ended in another state."}, "notes": ["A learned potential took the relaxation's first steps, and DFT finished it. No distortion of lower symmetry was looked for, except any that an order of spins or orbitals brings, so the crystal may be unstable against one.", "The hull is built from a list of measured and predicted phases of these elements, in the same method. Most of those were relaxed by a learned potential and then loosely by DFT, which in a few left the potential's cell as it was.", "A label such as Sr1 counts that element's sites, in the structure's order.", "Our list of phases has no other structure of this formula, so none was compared."], "caution": "Some of these results are doubtful; see the notes after them.", "structure": {"cell": {"a": 7.513, "b": 4.618, "c": 17.476}, "sites": [["Li", "4c", 0.0159, 0.25, 0.0669], ["Sr", "4c", 0.1561, 0.25, 0.5606], ["Sr", "4c", 0.4983, 0.25, 0.7218], ["In", "4c", 0.1688, 0.25, 0.3459], ["Ge", "4c", 0.2232, 0.25, 0.9335], ["Ge", "4c", 0.2892, 0.25, 0.1863]], "relaxed_in": "r²SCAN", "before_relaxation": {"source": "a measured one from the Crystallography Open Database", "space_group": "Pnma", "cell": {"a": 7.503, "b": 4.619, "c": 17.473}, "sites": [["Li", "4c", 0.0149, 0.25, 0.0665], ["Sr", "4c", 0.1578, 0.25, 0.5603], ["Sr", "4c", 0.4991, 0.25, 0.7226], ["In", "4c", 0.1678, 0.25, 0.3458], ["Ge", "4c", 0.2233, 0.25, 0.933], ["Ge", "4c", 0.2882, 0.25, 0.1865]]}}, "values": {"formation_energy_eV_per_atom": -0.646, "energy_above_hull_meV_per_atom": 0, "cohesive_energy_eV_per_atom": 3.2, "band_gap_eV": 0.0, "states_at_fermi_level_per_eV_per_atom": 0.009, "unenhanced_sommerfeld_coefficient_mJ_per_K2_per_mol_of_atoms": 0.02, "density_g_per_cm3": 4.85, "volume_Å3_per_atom": 25.26, "magnetic_order": "none", "dimensions_of_bonding": 3, "is_polar": false, "nearest_neighbours_Å": {"Li–Ge": 2.8, "In–Ge": 2.89, "Sr–Ge": 3.2}, "neighbours": {"Li": "4 Ge (1 at 2.80 and 3 at 2.93 Å), 1 In at 3.02 Å, 2 Li at 3.30 Å and 5 Sr (2 at 3.38, 1 at 3.50 and 2 at 3.56 Å)", "Sr1": "5 Ge (2 at 3.21, 1 at 3.25 and 2 at 3.33 Å), 3 Li (2 at 3.38 and 1 at 3.50 Å), 3 In (2 at 3.74 and 1 at 3.75 Å) and 4 Sr (1 at 3.81, 2 at 3.92 and 1 at 3.98 Å)", "Sr2": "5 Ge (1 at 3.20, 2 at 3.22 and 2 at 3.23 Å), 4 In (2 at 3.41 and 2 at 3.60 Å), 2 Li at 3.56 Å and 4 Sr (1 at 3.81, 2 at 3.88 and 1 at 3.98 Å)", "In": "4 Ge (2 at 2.89, 1 at 2.91 and 1 at 2.93 Å), 1 Li at 3.02 Å and 7 Sr at 3.41 to 3.75 Å", "Ge1": "3 Li (1 at 2.80 and 2 at 2.93 Å), 2 In at 2.89 Å and 4 Sr (1 at 3.20, 1 at 3.25 and 2 at 3.33 Å)", "Ge2": "2 In at 2.91 and 2.93 Å, 1 Li at 2.93 Å and 6 Sr (2 at 3.21, 2 at 3.22 and 2 at 3.23 Å)"}, "lowest_mixture_of_other_formulas": [{"formula": "LiSr2Ge3", "space_group": "Fmmm", "share_of_atoms": 0.375, "formation_energy_eV_per_atom": -0.647, "structure_is_from": "the Materials Project"}, {"formula": "LiSr3Ge3", "space_group": "C2/m", "share_of_atoms": 0.292, "formation_energy_eV_per_atom": -0.659, "structure_is_from": "Alexandria"}, {"formula": "SrIn2", "space_group": "P6_3/mmc", "share_of_atoms": 0.25, "formation_energy_eV_per_atom": -0.621, "structure_is_from": "the Materials Project"}, {"formula": "Li3Ge", "space_group": "R-3m", "share_of_atoms": 0.083, "formation_energy_eV_per_atom": -0.378, "structure_is_from": "our own calculations"}], "energy_above_that_mixture_meV_per_atom": -24}, "measured": ["Measured at an unlisted temperature: a = 7.503 Å, b = 4.619 Å and c = 17.473 Å (Mao et al., Inorganic Chemistry, 2001; COD 4320129). The relaxed volume is 0.1% larger. In the measured cell, the relaxed fractional coordinates put every atom within 0.02 Å of its measured place.", "Measured: volume 25.23 Å³/atom (293 K, diffraction)."], "notes_on_the_results": {"notes": ["The states at the Fermi level are averaged over about 0.1 eV. The mesh of k-points doesn't resolve so few, so they and the Sommerfeld coefficient are only rough.", "The formation energy is relative to bcc Li, fcc Sr (ferromagnetic in r²SCAN, unlike the real metal; the moments lower that metal by about 8 meV per Sr atom), tetragonal In and diamond Ge.", "The relaxed crystal is itself among the listed phases, one from the Materials Project, and the Materials Project or the COD lists a sample in its space group.", "No moments survive from a start with parallel spins.", "Any gap is under 0.05 eV, as the valence and conduction bands touch or nearly do. They are at most 0.01 eV apart.", "Its bands, in r²SCAN, touch or overlap only slightly, and that functional can close a real gap."]}, "run_times": {"relaxation_and_ground_state": ["The learned potential PET-MAD, first guess at the structure, which DFT may not use (24 atoms): 12 s on 4 vCPUs (AMD EPYC).", "r²SCAN single point, 2 runs (24 atoms): 23 s (56 k-points, light settings) and 37 s (18 k-points, spin-polarised) on 4 vCPUs (AMD EPYC).", "r²SCAN single point, 2 runs (24 atoms): 17 s (56 k-points, spin-polarised, light settings) and 21 s (160 k-points) on 16 vCPUs (AMD EPYC).", "r²SCAN relaxation (24 atoms, 80 k-points, 5 steps): 28 s on 16 vCPUs (AMD EPYC).", "r²SCAN single point with band energies, 3 runs (24 atoms, 84 k-points): from 16 s (bands at 24 k-points) to 39 s (bands at 102 k-points) on 16 vCPUs (AMD EPYC), summing to 83 s.", "Together these used 45 vCPU-minutes."]}}